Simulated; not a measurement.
{"title": "A matched pair for the selective deposition of B-doped Si or SiGe: B₂H₆, with no inhibitor, on bare Si and on HfO₂", "precursor": "B₂H₆ [diborane]", "series": ["Selective deposition: each precursor, with no inhibitor, on two surfaces. The first is bare Si(100), with buckled dimers (p(2×2)), and the second is amorphous HfO₂ with 6.7 OH per nm²", "Selective deposition: B₂H₆ [diborane], with no inhibitor, on two surfaces. The first is bare Si(100), with buckled dimers (p(2×2)), and the second is each member in turn"], "method": "Plane-wave PAW DFT, on periodic slabs. Learned potentials quenched any glass and proposed the poses and paths, and r²SCAN+rVV10 refined the lowest, so it gives the structures, bond lengths and charges. The other functionals' energies are single points on those structures, with hybrids only where the slab has a gap. A lower pose or path may exist, and only a few sorts of first reaction were searched.", "known_errors": "Such calculations failed our test of whether they predict a measured selectivity. A kinetic rule, which we fixed beforehand, turned their energies into a call of growth on one surface, on the other, or with no selectivity. It was right for 22 of 50 published cases (44%), where always saying “no selectivity” is right for 25. Of the 25 selective cases it got 6 and had 3 backwards, and it called 9 of the other 25 selective. Where all the functionals agreed it was right for 19 of 38. On 24 further cases it got 11, as does that same guess. This tests the slabs, the energies and that rule together, and says nothing of any one energy's accuracy. The simpler comparisons of rates that are given here weren't tested themselves, and neither they nor the methods' agreement should be read as a forecast of whether or where a film grows. Each surface is one small, ideal patch, which is taken to stay as it is. A rate is that of the most reactive site that was found, however scarce, so a face with few such sites can seem as reactive as one with many. Steps, grain boundaries, dirt, later reactions, the precursor's decomposition in the gas and the growth of nuclei are left out, so a ratio of first steps' rates isn't a film's selectivity. This method's transition states missed our check against measurements: r²SCAN+rVV10 put 18 of 19, mostly of small molecules on silicon and metals, lower against the gas than experiments do, and was off by 0.38 eV on average (76% of their mean size, or 3.7 decades in a rate at 250 °C), and rev-vdW-DF2 by 0.30 eV (59%). A second check judged r²SCAN+rVV10's mean errors by pass marks that we fixed beforehand. Its measurements are mostly of small molecules, and its desorptions mostly of weakly bound ones, near 200 K. The 55 free-energy barriers to desorption from metals were 22% off, mostly too high, which passes, but is no better than guessing one value for all (rev-vdW-DF2 was 30% off, mostly too low, and misses). Without Au and Ag r²SCAN+rVV10's error is 32%, which would miss. The 31 on bare oxides and graphite were 18% off, which passes (rev-vdW-DF2 was 29% off, and misses). The 20 prefactors of desorption were 1.5 decades off, mostly too high, which only just passes, but is no better than guessing one value for all. The 16 free-energy barriers to a first reaction on metals were 26% off, mostly too low, which misses (rev-vdW-DF2 was 26% off, mostly too low, and misses). The 14 free-energy barriers to a layer's decomposition on metals were 51% off, mostly too high, which misses, and is no better than guessing one value for all (rev-vdW-DF2 was 50% off, and misses). The worst was four times too high, in a perfect layer that left its fragments no free site, and 3 more layers gave no value. The 10 chances that a precursor reacts at a collision were 4.2 decades off, too high in 8, which misses, and is no better than guessing one value for all (rev-vdW-DF2 was 4.0 decades off, too high in 8, and misses). About half of those references are our estimates from the dose that saturates a face, whereas the calculation is for its best site. The 12 chances that H₂ or CH₄ reacts at a collision with a metal were 1.6 decades off, too high in 12, which passes (rev-vdW-DF2 was 1.0 decades off, too high in 10, and passes). The 43 full layers' densities were 27% off, which misses. On metals the outcome was right for 42 of 43 molecules that react on heating, and 18 of 27 that leave whole, which misses. Another 5 of its slowest cases hadn't ended. No rate was checked for a precursor of Mo, Ru or Hf, on a native oxide, or for any precursor on a layer.", "definitions": "Energies are electronic ones, in eV, with no zero-point term. A binding energy, a top and a reaction energy count from the surface and the molecule apart, and are negative where they lie lower. A reaction's top is its highest saddle, or what stands in for one, and its products may lie higher still. Its barrier is that top above the whole molecule's bound state, as it's given. No barrier was searched between that state and the gas or a path's start, so the desorption barrier is taken as the binding's size. A reaction's values are those of the site where its path was followed, and its product may lie lower at another. A table of the fastest reaction's rates takes each method's own fastest at each temperature. A star marks what is bound to the surface, and ·H a molecule or ligand that has taken up a hydrogen.", "rates": {"about": "Rates are by transition-state theory, from each named method's energies on r²SCAN+rVV10's structures, with a value for each temperature. The spread is the range of the methods' logarithms. rev-vdW-DF2 and optB88-vdW are close kin, so their agreement shows little. Gases are ideal, with their translation, rigid rotation, symmetry number and spin. Calculated vibrations are r²SCAN+rVV10's harmonic ones, of the whole molecule and of the surface's light atoms that it engages. A small imaginary one counts as real, and any under 50 cm⁻¹ is raised to that. Every site is taken to cover 0.2 nm², to match the calculated one, to ignore its neighbours and to trap each molecule that strikes it while it's empty. Desorption follows from that by detailed balance. “At once” marks a constant over kT/h, about 10¹³ s⁻¹, where this theory fails and no spread is given. A reaction's rate is how fast an unreacted site is converted for good, if that were its only reaction. A product can fall back until its by-product leaves, or until a further step uses it up, which is assumed to take a second. Only the time that a site spends unreacted is counted, unless a reaction's note says otherwise, so a rate can exceed that step's. The rate includes the wait for a molecule, so it can't exceed the collisions, and methods that all reach that limit may still differ on the barrier. Tunnelling, other conformers and a weakly bound molecule's free gliding are left out, so the spread isn't the whole error. These are single steps on an ideal face, and not rates of growth.", "celsius": [400, 500, 600], "pressures_Pa": {"precursor": 10}}, "surfaces": {"bare Si": {"is": "bare Si(100), with buckled dimers (p(2×2))", "note": "The p(2×2) buckling stands in for the real face's closely related c(4×2).", "slab's_band_edges_from_the_vacuum_eV": {"r²SCAN+rVV10": {"highest_filled": -5.35, "lowest_empty": -4.9}, "HSE06-D3(BJ)": {"highest_filled": -5.51, "lowest_empty": -4.7}}}, "HfO₂": {"is": "amorphous HfO₂ with 6.7 OH per nm²", "note": "This is one patch of 1.2 nm² of one glass, whose sites differ from each other and from other patches'.", "slab's_band_edges_from_the_vacuum_eV": {"r²SCAN+rVV10": {"highest_filled": -5.69, "lowest_empty": -1.4}, "HSE06-D3(BJ)": {"highest_filled": -6.39, "lowest_empty": -1.07}}}}, "precursor_on_the_clean_surfaces": {"bare Si": {"cell": "1.18 nm², 72 atoms before the gas, 2×2 k-points and 510 eV", "doubts": ["Scissions were searched for within a row of dimers. One across the trough between two rows is given only if a pose fell that way, and its top might be lower, as one molecule's was by 0.25 eV."], "whole_molecule": {"held_by": "one of its H, which bridges to the face's Si", "shortest_distances_Å": {"its H to the face's Si": 1.87}, "its_most_stretched_bond": "B–H, by 4%", "binding_energy_eV": {"r²SCAN+rVV10": -0.42, "rev-vdW-DF2": -0.39, "optB88-vdW": -0.44, "HSE06-D3(BJ)": -0.5, "spread": "0.11 eV (26%)"}, "vibrations": "calculated", "desorption": {"log10_prefactor_per_second_at_500_C": 15.0, "log10_rate_constant_per_second": {"r²SCAN+rVV10": [12.8, 13.1, "at once"], "rev-vdW-DF2": [13.0, "at once", "at once"], "optB88-vdW": [12.7, 13.0, 13.2], "HSE06-D3(BJ)": [12.3, 12.6, 12.9], "spread": [0.7, null, null]}}}, "fastest_reaction_by_r²SCAN+rVV10_at_500_C": {"equation": "B₂H₆ → B₂H₅* + H*", "doubts": ["Some of these results are doubtful; see the notes after them."], "sort": "scission of its B–H bond", "lengths_at_its_top_Å": {"B–H, parting": 1.3, "B–Si, forming": 2.82}, "reaction_energy_eV": {"r²SCAN+rVV10": -1.95, "rev-vdW-DF2": -1.55, "optB88-vdW": -1.66, "HSE06-D3(BJ)": -1.91, "spread": "0.40 eV (21%)"}, "vibrations": "calculated", "log10_prefactor_per_second_at_500_C": 11.7, "notes_on_the_results": {"doubts": ["By r²SCAN+rVV10 at 500 °C its product mostly falls back, so its rate rests on the assumed further step, and would be higher if that is quicker.", "Its reaction energy is that of a lower form of the product, to which no way was calculated."]}}}, "HfO₂": {"cell": "1.19 nm², 105 atoms before the gas, 1×1 k-points and 540 eV", "whole_molecule": {"held_by": "no bond or hydrogen bond, going by distances", "shortest_distances_Å": {"its H to the face's Hf": 2.84}, "bader_charge_of_the_bound_molecule_e": -0.01, "binding_energy_eV": {"r²SCAN+rVV10": -0.57, "rev-vdW-DF2": -0.48, "optB88-vdW": -0.62, "HSE06-D3(BJ)": -0.64, "ωB97M-V": -0.63, "spread": "0.16 eV (28%)"}, "vibrations": "calculated", "desorption": {"log10_prefactor_per_second_at_500_C": 14.9, "log10_rate_constant_per_second": {"r²SCAN+rVV10": [11.8, 12.2, 12.5], "rev-vdW-DF2": [12.4, 12.8, 13.0], "optB88-vdW": [11.4, 11.9, 12.2], "HSE06-D3(BJ)": [11.3, 11.7, 12.1], "ωB97M-V": [11.3, 11.8, 12.1], "spread": [1.1, 1.1, 0.9]}}}, "fastest_reaction_by_r²SCAN+rVV10_at_500_C": {"equation": "O–H* + B₂H₆ → O–B₂H₅* + H₂", "doubts": ["Some of these results are doubtful; see the notes after them."], "sort": "exchange of its H with the face's O–H", "lengths_at_its_top_Å": {"O–H, parting": 1.48, "B–H, parting": 1.6, "H–H, forming": 0.85, "B–O, forming": 1.39}, "reaction_energy_with_the_by_product_in_the_gas_eV": {"r²SCAN+rVV10": -0.95, "rev-vdW-DF2": -0.92, "optB88-vdW": -1.0, "HSE06-D3(BJ)": -0.91, "ωB97M-V": -0.87, "spread": "0.13 eV (14%)"}, "desorption_barrier_of_the_by_product_eV": {"r²SCAN+rVV10": 0.07, "rev-vdW-DF2": 0.01, "optB88-vdW": 0.06, "HSE06-D3(BJ)": 0.07, "ωB97M-V": 0.11, "spread": "0.10 eV"}, "vibrations": "calculated", "log10_prefactor_per_second_at_500_C": 10.8, "notes_on_the_results": {"doubts": ["Another proposed path, which might be lower, came to nothing in DFT."]}}}}, "comparison": {"about": "These are calculated steps on ideal slabs, and no forecast of whether or where a film grows, even where the methods agree. A rule that we built on such steps called 22 of 50 published cases of selective deposition rightly (44%), where always saying “no selectivity” gets 25. What follows comes from the same states as the rates above. The precursor's uptake is how often an empty site gains it for at least a second. Where the bound molecule stays that long, every collision is assumed to count, less any that a calculated saddle before that state turns back. Otherwise it's the collisions times the chance of its likeliest reaction that leaves its central atom there. It has a range where a product can fall back or carry that atom off, or where the whole molecule, if it ignored its neighbours, would fill most sites but leaves within a second, as the further step that uses that state up takes a second or no time. Where r²SCAN+rVV10 has a by-product leave within that second, its calculated exit is the further step, and gives no range.", "log10_of_the_precursor's_uptake_on_bare Si_over_that_on_HfO₂": {"r²SCAN+rVV10": [3.6, "1.7 to 3.9", "0.2 to 3.5"], "rev-vdW-DF2": ["0.9 to 4.2", "-0.7 to 3.8", "-1.9 to 3.5"], "optB88-vdW": ["1.7 to 4.3", "0.0 to 3.9", "-1.3 to 3.5"], "HSE06-D3(BJ)": ["3.8 to 5.2", "1.8 to 4.7", "0.3 to 4.2"], "spread": [2.9, 2.5, 2.2]}, "at_500_C": "By r²SCAN+rVV10, on bare Si the precursor is taken up by reacting (B₂H₆ → B₂H₅* + H*), at about 10^1 s⁻¹, or at about 10^3 s⁻¹ if that product, which can fall back, is used up at once. On bare Si that reaction may have an easier way than the one that is given, so the rate may be too low. On HfO₂ the precursor is taken up by reacting (O–H* + B₂H₆ → O–B₂H₅* + H₂), at about 10^-1 s⁻¹. On HfO₂ that reaction may have an easier way than the one that is given, so the rate may be too low. Its calculated uptake is at least tenfold faster on bare Si by r²SCAN+rVV10 and HSE06-D3(BJ), but left undecided between the two by rev-vdW-DF2 and optB88-vdW."}, "run_times": {"about": "Measured hours of all the calculations that this pair draws on, most of which other records share. A card is a GPU.", "programs": ["dft", "dft", "PET-MAD-S 1.6.0", "simple-dftd3 1.7"], "r²SCAN+rVV10": {"core_hours": 235.05}, "rev-vdW-DF2": {"core_hours": 8.91}, "optB88-vdW": {"core_hours": 12.8}, "HSE06-D3(BJ)": {"core_hours": 37.94, "card_hours": 0.01}, "ωB97M-V": {"core_hours": 111.46, "card_hours": 0.01}, "searches, and other runs": {"core_hours": 85.34, "card_hours": 0.14}}}